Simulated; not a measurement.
{"formula": "HgZnS2", "space_group": "Pmn2_1", "property": "electric field gradients and quadrupole couplings", "method": {"name": "r²SCAN", "program": "dft", "known_error": "These runs use's own PAW data, which differ from the ground state's."}, "notes": ["The gradients are for atoms at rest. Vzz is the tensor's principal value of largest size. A coupling is the size of eQVzz/h, for the isotope's tabulated quadrupole moment Q (Stone, IAEA, INDC(NDS)-0833, 2021). A site's number counts its element's sites in the structure's order.", "Spin–orbit coupling is left out, which can move the gradients at and beside Hg. In our tests it moved some heavy elements' by next to nothing, and Bi's in Bi₂Se₃ by over half.", "We haven't compared a gradient at Hg with measurement, so the known error doesn't cover it."], "caution": "Some of these results are doubtful; see the notes after them.", "values": {"sites": {"Hg": {"Vzz_1e21_V_per_m2": -4.42, "asymmetry": 0.89, "Vzz_axis": "towards a neighbouring S", "isotope": "201Hg", "quadrupole_coupling_size_MHz": 41.4, "highest_NQR_line_MHz": 23.3}, "Zn": {"Vzz_1e21_V_per_m2": -0.55, "asymmetry": 0.64, "isotope": "67Zn", "quadrupole_coupling_size_MHz": 1.63, "highest_NQR_line_MHz": 0.458}, "S1": {"Vzz_1e21_V_per_m2": 2.62, "asymmetry": 0.52, "isotope": "33S", "quadrupole_coupling_size_MHz": 4.39, "highest_NQR_line_MHz": 2.29}, "S2": {"Vzz_1e21_V_per_m2": 2.35, "asymmetry": 0.24, "isotope": "33S", "quadrupole_coupling_size_MHz": 3.94, "highest_NQR_line_MHz": 1.99}}}, "structure": {"cell": {"a": 3.959, "b": 8.032, "c": 5.66}, "sites": [["Hg", "2a", 0, 0.1402, 0], ["Zn", "2a", 0, 0.6165, 0.0062], ["S", "2a", 0, 0.3956, 0.7342], ["S", "2a", 0, 0.8606, 0.7869]], "relaxed_in": "r²SCAN", "starting_structure": "a calculated one from the Alexandria database"}, "ground_state": {"method": "r²SCAN", "program": "dft", "energy_above_hull_meV_per_atom": 31, "magnetic_order": "none"}, "notes_on_the_results": {"notes": ["Where the asymmetry is near 1, Vzz's sign and axis say little.", "The remaining notes are on the crystal's structure and ground state.", "Without spin–orbit coupling, a narrow gap in r²SCAN of a compound of Sb, Te, Hg or Tl can be too wide as well as too narrow."]}, "run_times": {"this_property": ["r²SCAN single point with electric field gradients (8 atoms, 210 k-points): 22 s on 4 vCPUs (Intel Xeon)."]}}